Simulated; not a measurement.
{"formula": "Ta3Be2B4", "space_group": "C2/m", "property": "relaxed structure and formation energy", "method": {"name": "r²SCAN", "program": "dft", "known_error": "On alloys and other crystals with few anions or none in our tests, it missed measured formation enthalpies by 0.05 eV per atom and volumes by 1.5% on average. Its competing phases and elements may have used any of our builds. Put on one zero, their energies agreed within 0.13 meV per atom in nine of ten, but about one magnetic run in fifty ended in another state."}, "notes": ["A learned potential took the relaxation's first steps, and DFT finished it. No distortion of lower symmetry was looked for, except any that an order of spins or orbitals brings, so the crystal may be unstable against one.", "The values with spin–orbit coupling rest on a further run, with no atom moved. All the others leave it out.", "The hull is built from a list of measured and predicted phases of these elements, in the same method. Most of those were relaxed by a learned potential and then loosely by DFT, which in a few left the potential's cell as it was.", "In our tests the cohesive energies of 22 transition metals missed by 0.4 eV per atom on average, and a compound carries its elements' errors in proportion.", "The states at the Fermi level are averaged over about 0.1 eV.", "A label such as Ta1 counts that element's sites, in the structure's order.", "The formation energy is relative to bcc Ta, hcp Be and α-rhombohedral B.", "Our list of phases has no other structure of this formula, so none was compared."], "structure": {"cell": {"a": 8.544, "b": 3.188, "c": 6.426, "beta": 100.15}, "sites": [["Ta", "2a", 0, 0, 0], ["Ta", "4i", 0.3337, 0, 0.3314], ["Be", "4i", 0.3889, 0, 0.7234], ["B", "4i", 0.053, 0, 0.3936], ["B", "4i", 0.2764, 0, 0.9497]], "relaxed_in": "r²SCAN", "before_relaxation": {"source": "a calculated one from the Alexandria database", "space_group": "C2/m", "cell": {"a": 8.593, "b": 3.202, "c": 6.45, "beta": 99.98}, "sites": [["Ta", "2a", 0, 0, 0], ["Ta", "4i", 0.3339, 0, 0.3313], ["Be", "4i", 0.3888, 0, 0.723], ["B", "4i", 0.0529, 0, 0.3936], ["B", "4i", 0.2764, 0, 0.9496]]}}, "values": {"formation_energy_eV_per_atom": -0.737, "energy_above_hull_meV_per_atom": 0, "cohesive_energy_eV_per_atom": 6.99, "band_gap_eV": 0.0, "states_at_fermi_level_per_eV_per_atom": 0.17, "unenhanced_sommerfeld_coefficient_mJ_per_K2_per_mol_of_atoms": 0.39, "density_g_per_cm3": 11.64, "volume_Å3_per_atom": 9.57, "magnetic_order": "none", "formation_energy_with_spin_orbit_eV_per_atom": -0.733, "band_gap_with_spin_orbit_eV": 0.0, "states_at_fermi_level_with_spin_orbit_per_eV_per_atom": 0.17, "dimensions_of_bonding": 3, "is_polar": false, "nearest_neighbours_Å": {"B–B": 1.77, "Be–B": 1.87, "Ta–B": 2.41}, "neighbours": {"Ta1": "8 B (2 at 2.44, 4 at 2.47 and 2 at 2.49 Å), 4 Be at 2.45 Å and 8 Ta (6 at 3.19 and 2 at 3.24 Å)", "Ta2": "8 B at 2.41 to 2.50 Å, 4 Be (3 at 2.46 and 1 at 2.48 Å) and 8 Ta at 3.19 to 3.26 Å", "Be": "3 B (2 at 1.87 and 1 at 1.88 Å) and 6 Ta (2 at 2.45, 3 at 2.46 and 1 at 2.48 Å) [BeB₃ trigonal plane]", "B1": "1 B at 1.77 Å, 2 Be at 1.87 Å and 6 Ta at 2.44 to 2.50 Å", "B2": "2 B at 1.81 Å, 1 Be at 1.88 Å and 6 Ta (1 at 2.41, 1 at 2.44 and 4 at 2.47 Å)"}, "shortest_distances_of_other_pairs_Å": {"Be–Be": 3.19}, "lowest_mixture_of_other_formulas": [{"formula": "TaBeB", "space_group": "P-6m2", "share_of_atoms": 0.667, "formation_energy_eV_per_atom": -0.728, "structure_is_from": "the Materials Project"}, {"formula": "Ta5B12", "space_group": "R-3m", "share_of_atoms": 0.236, "formation_energy_eV_per_atom": -0.711, "structure_is_from": "our own calculations"}, {"formula": "Ta3B4", "space_group": "Immm", "share_of_atoms": 0.097, "formation_energy_eV_per_atom": -0.827, "structure_is_from": "the Materials Project"}], "energy_above_that_mixture_meV_per_atom": -4}, "notes_on_the_results": {"notes": ["The relaxed crystal is itself among the listed phases, one from Alexandria.", "No lower state came from starting with parallel spins."]}, "run_times": {"relaxation_and_ground_state": ["The learned potential PET-MAD, first guess at the structure, which DFT may not use (9 atoms): 19 s on 4 vCPUs (AMD EPYC).", "r²SCAN single point, 4 runs (9 atoms): from 5 s (98 k-points, spin-polarised) to 9 s (384 k-points, spin-polarised, light settings) on 4 vCPUs, summing to 25 s.", "r²SCAN single point (9 atoms, 1,176 k-points): 3 s on 16 vCPUs (AMD EPYC).", "r²SCAN relaxation (9 atoms, 480 k-points, 6 steps): 20 s on 4 vCPUs (Intel Xeon 6975P-C).", "r²SCAN relaxation (9 atoms, 1,176 k-points, 4 steps): 12 s on 16 vCPUs (Intel Xeon).", "r²SCAN single point with band energies (9 atoms, 576 k-points, bands at 726 k-points): 20 s on 4 vCPUs (Intel Xeon 6975P-C).", "r²SCAN single point with density of states (9 atoms, 225 k-points, 1,800-point k-mesh for the density of states): 18 s on 4 vCPUs (Intel Xeon Platinum 8488C).", "r²SCAN+SOC single point with density of states (9 atoms, 225 k-points, 1,800-point k-mesh for the density of states): 24 s on 16 vCPUs (Intel Xeon).", "Together these used 17 vCPU-minutes."]}}